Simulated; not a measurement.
{"formula": "Cd4TeSe2S", "space_group": "I-42m", "property": "point defect", "of": {"defect": "Eu on Cd's site"}, "method": {"name": "r²SCAN+rVV10 supercell at one k-point, searched from several starting structures in PBEsol, corrected for its size, and set against HSE06's band edges", "program": "VASP 6.6.1, with our DFT code for the band edges and the permittivity, and pydefect 0.10.1 for the correction", "known_error": "Levels of a 4f shell weren't checked against measurement, but in r²SCAN Eu's lay 1.1 and 2.9 eV nearer the valence band, in two crystals, than an empirical model of spectra puts them; formation energies were 0.5 eV off for Schottky and Frenkel pairs, nearly all in halides, and a like calculation of neutral oxygen vacancies was 0.8 eV off."}, "notes": ["Charges from +1 to −1 were calculated, in a supercell of 48 atoms whose images lie 11.5 Å apart. There, at one mean-value k-point, away from Γ, VASP relaxed nine defect structures with PBEsol, and then, with r²SCAN+rVV10, the best at each charge that the defect held. A relaxation stops, often at its first step in the second functional, once it is predicted to gain under 4 meV more in the first or 8 meV in the second, and that gain is counted. One that runs out of steps may have up to 50 meV left. The size correction (after Kumagai and Oba) uses a static permittivity of 10.0.", "Where Eu has a partly filled d or f shell, its levels are less sure, since r²SCAN misplaces such a shell. Spin–orbit coupling is left out, though it is strong in the f shell of Eu.", "Each charge's spin was set by Hund's rule. Only the nearest neighbours are listed, so longer bonds may be left out.", "The remaining notes are on the crystal's structure and ground state.", "Without spin–orbit coupling, a narrow gap in r²SCAN+rVV10 of a compound of Sb, Te, Hg or Tl can be too wide as well as too narrow.", "With spin–orbit coupling a gap in r²SCAN+rVV10 is usually too narrow, so it needn't be nearer the real one than the gap without."], "caution": "Some of these results are doubtful; see the notes after them.", "structure": {"cell": {"a": 6.148, "c": 12.239}, "sites": [["Cd", "8i", 0.2318, 0.2318, 0.6266], ["Te", "2a", 0, 0, 0], ["Se", "4d", 0, 0.5, 0.25], ["S", "2b", 0, 0, 0.5]], "relaxed_in": "r²SCAN+rVV10", "starting_structure": "a calculated one from the Alexandria database"}, "values": {"host_band_gap_eV": 1.56, "stable_charges": [1, 0], "transition_levels": [{"charges": "+1/0", "above_valence_band_eV": 0.26, "below_conduction_band_eV": 1.29}], "formation_energy_with_fermi_level_at_valence_band_top_eV": {"+1": 1.01, "0": 1.28}, "formation_energy_with_fermi_level_in_mid_gap_eV": 1.28, "growth_for_these_energies": {"favours_the_defect": "most", "chemical_potentials_from_elements_at_0_K_eV": {"Eu": -3.42, "Cd": 0.0}, "in_equilibrium_with": ["the phases into which the crystal would decompose, in its place", "solid CdS from the Materials Project", "solid EuS from the Materials Project"]}, "unpaired_electrons": {"+1": 6, "0": 7}}, "ground_state": {"method": "r²SCAN+rVV10", "program": "our DFT code", "energy_above_hull_meV_per_atom": 11, "magnetic_order": "none"}, "notes_on_the_results": {"notes": ["Aligned by the mean electrostatic potential, HSE06's valence-band top lies 0.26 eV below r²SCAN+rVV10's, and its conduction-band bottom 0.23 eV above r²SCAN+rVV10's, whose gap is 1.07 eV with the supercell's settings. These values leave out spin–orbit coupling, which narrows the ground state's gap by 0.12 eV. Unless it is said below, a deep level stays put while those edges move, so its depth changes by that edge's shift.", "At a charge of +1 the hole has a wide orbital made of the band's own states, so that hole's energy is counted from the valence-band top, and moves with it from r²SCAN to HSE06.", "At a charge of +1, with six unpaired electrons and 93% of the atoms' spin on one Eu, it has 1 S at 2.70 Å, 2 Se at 2.83 Å and 1 Te at 3.07 Å, where Cd had 1 S at 2.54 Å, 2 Se at 2.65 Å and 1 Te at 2.80 Å. At a charge of 0, with seven unpaired electrons and 98% of the atoms' spin on one Eu, it has 1 S at 2.75 Å, 2 Se at 2.88 Å and 1 Te at 3.13 Å, where Cd had 1 S at 2.54 Å, 2 Se at 2.65 Å and 1 Te at 2.80 Å, and lies 0.4 Å off the site.", "These energies put the crystal 11 meV per atom above its competing phases of other formulas, which is within the functional's error, so it is taken as level with them, which narrows the chemical potentials' range or fixes them.", "The following capture's numbers are only for information, and aren't settled, since a carrier has a wide orbital, which so small a cell confines. At a charge of +1 the defect can capture an electron from the conduction-band bottom, which frees 1.29 eV. The atoms then move, by 3.3 amu^½ Å in mass-weighted distance, and give 0.12 eV to phonons, so the emission peaks at 1.18 eV. Of that relaxation, 0.07 eV is the correction for the cell's size, mostly for the ions' polarisation beyond it. The motion and its forces are only those within the cell. They relax too little within the cell for the phonons' energy to be told from noise, but by a classical estimate the band is 0.18 eV wide at half its height at 300 K. As it came, that energy is 20 meV, for a Huang–Rhys factor of 6.1, which is only for information. The two states' parabolas cross 2.9 eV up, which is the classical barrier to capture without light. Any error in HSE06's gap passes into these energies.", "With the Fermi level at the valence-band top, the formation energy is 4.00 eV at a charge of −1. By these runs that charge is never stable, and in a larger cell the defect may not keep it."]}, "run_times": {"this_property": ["Our DFT code, r²SCAN single point, 2 runs (8 atoms): 5 s (36 k-points) and 15 s (200 k-points) on 4 vCPUs (AMD EPYC).", "Our DFT code, r²SCAN single point with band energies, 2 runs (8 atoms, 36 k-points): 4 s (bands at 3 k-points) and 19 s (bands at 49 k-points) on 4 vCPUs.", "Our DFT code, HSE06 single point (8 atoms, 75 k-points): 49 s on 16 vCPUs (AMD EPYC).", "Our DFT code, r²SCAN single point with band energies (8 atoms, 75 k-points, bands at 4 k-points): 10 s on 4 vCPUs (AMD EPYC).", "Our DFT code, r²SCAN DFPT Γ-point phonons, permittivity and Born charges with their ground state (8 atoms, 5×5×5 k-mesh, 7×7×7 k-mesh for the density and further k-points of its own for the field's response): 66 s on 16 vCPUs (AMD EPYC).", "pydefect, finite-size charge corrections, 9 runs: 1 to 3 s each on 4 vCPUs (AMD EPYC), summing to 20 s.", "Its runs, timed or not, include those on the perfect crystal, and any on an element, but not those behind its hull of competing phases."]}}